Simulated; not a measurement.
{"material": "Cmcm YGe(010) on P6/mmm NbAu₂(11-20)", "family": "joints between two conductors", "design": {"substrate": "NbAu2", "film": "YGe", "fit": 1}, "method": "One abrupt interface between two stoichiometric slabs in vacuum, at 0 K, with the film strained to the substrate. Indices are on the axes of each space group's standard setting. Each crystal was relaxed beforehand in r²SCAN+rVV10 in VASP. The learned potential PET-MAD ranked its faces and endings, and with D3 chose the arrangement, and but for magnetic metals and some other magnets set the film's thinning and inner displacements and each slab's far face, which DFT holds as they are. r²SCAN+rVV10 in our DFT code (PAW, 480 eV, dipole correction) relaxed up to 6 Å on each side of the interface, and the same atoms of each slab alone, for up to three pairs of endings. The values are those of the pair with the highest work of separation less the cost of its two cuts, which is the potential's less what the bare slabs gain in DFT.", "check_against_measurements": {"summary": "The works were compared with published values for 30 pairs. The 6 pairs of solid elements, whose values rest on estimated surface energies, were 0.27 J/m² off (root mean square), but the 24 of a metal on a carbide, nitride or boride, mostly measured as liquid drops and then raised by 28% (the median by which the solid metals' calculated surface energies exceed their liquids' measured surface tensions), were 1.3 J/m² too high on average, and their differences hardly beat predicting none (1.15 against 1.26 J/m²). The work functions of 41 faces, nearly all of elements, were 0.31 eV off, and 0.11 eV too low on average. Works between other compounds, and the distance, are unchecked. About a fifth of the library was added after this comparison: most of its magnets, ordered alloys and semimetals, every crystal of over 24 atoms, and those with Pr, Nd or a noble gas.", "properties": {"work of separation": {"bar": "missed, with an error in a change of 1.18 J/m², against a bar of 0.45 and 1.44 for predicting no change", "least_change_taken_as_resolved": "1.45 J/m²"}, "contact potential": {"bar": "missed, with an error in a change of 0.41 eV, against a bar of 0.30 and 0.82 for predicting no change", "least_change_taken_as_resolved": "0.45 eV"}}}, "warnings": ["Nothing tests how far the two crystals would react in time, or whether this interface could be grown. Other faces, endings or oxygen contents can give very different values."], "substrate": {"formula": "NbAu2", "space_group": "P6/mmm", "lattice_lengths_A": [4.65, 4.65, 2.733], "face": "(11-20)", "cells_in_the_ending": 1, "outer_planes_before_relaxing": "NbAu₂, NbAu₂ at 2.3 Å", "on_the_relaxed_bare_face": "each element's outermost atom lies at a depth of 0.0 Å for Au and 0.3 Å for Nb", "bare_work_function_eV": 5.14}, "film": {"formula": "YGe", "space_group": "Cmcm", "lattice_lengths_A": [4.276, 10.685, 3.942], "face": "(010)", "cells_in_the_ending": 1, "outer_planes_before_relaxing": "Ge, Y at 0.6 Å, Y at 3.0 Å", "on_the_relaxed_bare_face": "each element's outermost atom lies at a depth of 0.0 Å for Ge and 0.2 Å for Y", "note": "The lattice lengths are the unstrained crystal's, and the bare levels the strained film's.", "bare_work_function_eV": 4.35}, "fit": "4 cells of YGe(010) on 3 of NbAu₂(11-20), with [001] along [1-100], in 66.1 Å² and 93 atoms; the film is strained by +2.2% and −4.1% in the plane and +0.8% along its normal", "values": {"work_of_separation_J_per_m2": 2.98, "shortest_distance_across_A": 2.51, "contact_potential_eV": -0.79}, "standard_errors": {}, "definitions": {"work_of_separation_J_per_m2": "The energy to part the interface into two relaxed slabs, with the film still strained.", "shortest_distance_across_A": "The shortest distance between an atom of the substrate and one of the film.", "contact_potential_eV": "The film's work function less the substrate's, on the bare faces that join."}, "search": ["the learned potential PET-MAD, with D3's dispersion, relaxed 32 placings of 2 pairs of endings, and has a work of separation of 3.00 J/m² for this one", "NbAu₂ ends, before relaxing and in one cell of its face, in NbAu₂, NbAu₂ at 2.3 Å", "YGe ends, before relaxing and in one cell of its face, in Ge, Y at 0.6 Å, Y at 3.0 Å"], "other_endings": ["in the same DFT with YGe ending in Y, Ge at 0.6 Å, Ge at 2.4 Å, Y at 3.0 Å, which ranks 0.24 J/m² behind: contact potential −2.56 eV and work of separation 2.67 J/m², with a bare work function of 2.58 eV for YGe and Ge–Au nearest across (its joined cell's furthest atom, of Ge, moved 1.31 Å; less sure, for a rearranged joined cell)"], "bonding": "shortest distance across 2.51 Å (Ge–Au, the film's atom first); contacts within 1.17 times their covalent radii and 0.7 Å of both atoms' shortest: Ge–Au 6.1 per nm² at 2.51–2.77 Å, Ge–Nb 6.1 per nm² at 2.61–3.00 Å, Y–Au 9.1 per nm² at 2.82–3.48 Å, Y–Nb 1.5 per nm² at 3.15 Å", "structure": {"cell_A": [[0.0, 8.055, 0.0], [-8.2, 0.0, 0.0], [0.0, 0.0, 40.32]], "symbols": "Nb Au Au Nb Au Au Nb Au Au Nb Au Au Nb Au Au Nb Au Au Nb Au Au Nb Au Au Nb Au Au Nb Au Au Nb Au Au Nb Au Au Nb Au Au Nb Au Au Nb Au Au Ge Y Y Ge Ge Y Y Ge Ge Y Y Ge Ge Y Y Ge Ge Y Y Ge Ge Y Y Ge Ge Y Y Ge Ge Y Y Ge Ge Y Y Ge Ge Y Y Ge Ge Y Y Ge Ge Y Y Ge", "substrate_atoms": 45, "positions_from_the_learned_potential_A": [[-5.47, 0.0, 7.61], [-4.1, 5.47, 7.28], [-4.1, 2.59, 7.27], [-5.47, 4.03, 9.64], [-4.1, 1.36, 9.74], [-4.1, 6.7, 9.75], [-5.47, 8.05, 12.04], [-4.1, 5.37, 12.04], [-4.1, 2.68, 12.04], [-5.45, 4.04, 14.35], [-4.1, 1.4, 14.39], [-4.1, 6.73, 14.36], [-5.49, 0.02, 16.51], [-4.09, 5.54, 16.79], [-4.13, 2.71, 16.83], [-2.73, 0.0, 7.61], [-1.37, 5.47, 7.28], [-1.36, 2.59, 7.27], [-2.74, 4.03, 9.64], [-1.37, 1.36, 9.74], [-1.37, 6.7, 9.75], [-2.73, 8.05, 12.04], [-1.37, 5.37, 12.04], [-1.37, 2.68, 12.04], [-2.73, 4.05, 14.46], [-1.36, 1.4, 14.39], [-1.37, 6.72, 14.36], [-2.74, 0.17, 16.6], [-1.38, 5.54, 16.79], [-1.33, 2.71, 16.82], [-8.2, 0.0, 7.61], [-6.83, 5.47, 7.28], [-6.83, 2.59, 7.27], [-0.0, 4.03, 9.64], [-6.83, 1.36, 9.74], [-6.84, 6.7, 9.75], [0.0, 8.05, 12.04], [-6.83, 5.37, 12.04], [-6.83, 2.68, 12.04], [-0.02, 4.04, 14.35], [-6.83, 1.2, 14.22], [-6.83, 6.56, 14.44], [-8.18, 0.02, 16.51], [-6.84, 5.39, 16.96], [-6.83, 2.65, 16.43], [-2.72, 2.88, 33.05], [-0.67, 4.9, 32.84], [-2.73, 2.88, 30.23], [-0.68, 4.9, 29.58], [-0.68, 2.88, 27.82], [-2.73, 4.9, 27.23], [-0.68, 2.88, 24.83], [-6.83, 4.9, 24.24], [-2.73, 2.89, 22.46], [-0.65, 4.89, 21.87], [-6.83, 2.76, 19.26], [-0.56, 4.88, 19.1], [-6.82, 2.88, 33.05], [-4.77, 4.9, 32.84], [-6.83, 2.88, 30.23], [-4.78, 4.9, 29.58], [-4.78, 2.88, 27.82], [-6.83, 4.9, 27.23], [-4.78, 2.88, 24.83], [-2.73, 4.9, 24.24], [-6.83, 2.83, 22.42], [-4.8, 4.89, 21.87], [-2.73, 2.98, 19.45], [-4.89, 4.88, 19.1], [-2.72, 6.91, 33.05], [-0.67, 0.87, 32.84], [-2.73, 6.91, 30.23], [-0.68, 0.87, 29.58], [-0.68, 6.91, 27.82], [-2.73, 0.87, 27.23], [-0.68, 6.91, 24.83], [-6.83, 0.87, 24.24], [-2.73, 6.9, 22.47], [-0.7, 0.87, 21.81], [-6.83, 7.03, 19.44], [-0.86, 0.82, 18.83], [-6.82, 6.91, 33.05], [-4.77, 0.87, 32.84], [-6.83, 6.91, 30.23], [-4.78, 0.87, 29.58], [-4.78, 6.91, 27.82], [-6.83, 0.87, 27.23], [-4.78, 6.91, 24.83], [-2.73, 0.87, 24.24], [-6.83, 6.96, 22.47], [-4.75, 0.87, 21.81], [-2.73, 6.77, 19.41], [-4.6, 0.82, 18.83]], "relaxed_positions_A": [[-5.47, 0.0, 7.61], [-4.1, 5.47, 7.28], [-4.1, 2.59, 7.27], [-5.47, 4.03, 9.64], [-4.1, 1.36, 9.74], [-4.1, 6.7, 9.75], [-5.47, 8.05, 12.04], [-4.1, 5.37, 12.04], [-4.1, 2.68, 12.04], [-5.44, 4.01, 14.34], [-4.1, 1.35, 14.36], [-4.09, 6.67, 14.39], [-5.51, 0.01, 16.53], [-4.1, 5.52, 16.85], [-4.13, 2.7, 16.79], [-2.73, 0.0, 7.61], [-1.37, 5.47, 7.28], [-1.36, 2.59, 7.27], [-2.74, 4.03, 9.64], [-1.37, 1.36, 9.74], [-1.37, 6.7, 9.75], [-2.73, 8.05, 12.04], [-1.37, 5.37, 12.04], [-1.37, 2.68, 12.04], [-2.73, 3.99, 14.5], [-1.37, 1.35, 14.36], [-1.37, 6.67, 14.39], [-2.73, 0.17, 16.61], [-1.37, 5.52, 16.85], [-1.33, 2.7, 16.79], [-8.2, 0.0, 7.61], [-6.83, 5.47, 7.28], [-6.83, 2.59, 7.27], [-0.0, 4.03, 9.64], [-6.83, 1.36, 9.74], [-6.84, 6.7, 9.75], [0.0, 8.05, 12.04], [-6.83, 5.37, 12.04], [-6.83, 2.68, 12.04], [-0.02, 4.01, 14.34], [-6.83, 1.23, 14.25], [-6.83, 6.58, 14.41], [-8.16, 0.0, 16.53], [-6.84, 5.41, 16.91], [-6.83, 2.67, 16.48], [-2.72, 2.94, 33.08], [-0.67, 4.96, 32.87], [-2.73, 2.94, 30.27], [-0.68, 4.96, 29.61], [-0.68, 2.94, 27.85], [-2.73, 4.96, 27.26], [-0.68, 2.94, 24.87], [-6.83, 4.96, 24.27], [-2.73, 2.93, 22.46], [-0.67, 4.96, 21.91], [-6.83, 2.87, 19.29], [-0.58, 4.97, 19.16], [-6.82, 2.94, 33.08], [-4.77, 4.96, 32.87], [-6.83, 2.94, 30.27], [-4.78, 4.96, 29.61], [-4.78, 2.94, 27.85], [-6.83, 4.96, 27.26], [-4.78, 2.94, 24.87], [-2.73, 4.96, 24.27], [-6.83, 2.91, 22.45], [-4.79, 4.96, 21.91], [-2.73, 3.03, 19.4], [-4.87, 4.96, 19.17], [-2.72, 6.97, 33.08], [-0.67, 0.93, 32.87], [-2.73, 6.97, 30.27], [-0.68, 0.93, 29.61], [-0.68, 6.97, 27.85], [-2.73, 0.93, 27.26], [-0.68, 6.97, 24.87], [-6.83, 0.93, 24.27], [-2.73, 6.98, 22.45], [-0.69, 0.93, 21.83], [-6.83, 7.07, 19.45], [-0.84, 0.89, 18.82], [-6.82, 6.97, 33.08], [-4.77, 0.93, 32.87], [-6.83, 6.97, 30.27], [-4.78, 0.93, 29.61], [-4.78, 6.97, 27.85], [-6.83, 0.93, 27.26], [-4.78, 6.97, 24.87], [-2.73, 0.93, 24.27], [-6.83, 6.99, 22.45], [-4.76, 0.93, 21.83], [-2.73, 6.84, 19.44], [-4.62, 0.89, 18.82]], "largest_force_eV_per_A": 0.027}, "run_times": ["structure search with the learned potential PET-MAD and D3 (93 atoms): 128 s on 16 vCPUs (AMD EPYC).", "r²SCAN+rVV10 relaxation of a slab in our DFT code, 4 runs (45 to 93 atoms): 30 to 357 s each on 16 vCPUs (AMD EPYC, Intel Xeon).", "r²SCAN+rVV10 single point of a slab in our DFT code, 4 runs (45 to 93 atoms): 30 to 215 s each on 16 vCPUs (AMD EPYC).", "r²SCAN+rVV10 relaxation of a slab in our DFT code (48 atoms): 154 s on 16 vCPUs (AMD EPYC).", "r²SCAN+rVV10 single point of a slab in our DFT code (48 atoms): 87 s on 16 vCPUs (AMD EPYC)."]}